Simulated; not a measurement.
{"formula": "ScCo", "space_group": "Pm-3m", "property": "vacancy", "of": {"defect": "Co vacancy", "charge": 0}, "method": {"name": "r²SCAN supercell, relaxed in a fixed cell", "program": "dft", "known_error": "In 25 pure metals the vacancy's energy was 0.3 eV from the measured one on average and up to 1.1 eV off; no alloy or metallic compound was checked, and of magnetic compounds only two oxides, whose O vacancies were 0.3 and 0.9 eV too high."}, "notes": ["It is in an antiferromagnetic supercell of 48 atoms that repeats every 9.4 Å.", "In the compound the chemical potential of Co is at most its element's, and wherever it is lower, the vacancy costs less by as much.", "The remaining notes are on the crystal's structure and ground state.", "r²SCAN can give a metal moments that are too large, or that the real one lacks, and can choose the wrong order."], "caution": "The crystal's structure or ground state is in some doubt; see the notes after the results.", "structure": {"cell": {"a": 3.138}, "sites": [["Sc", "1a", 0, 0, 0], ["Co", "1b", 0.5, 0.5, 0.5]], "relaxed_in": "r²SCAN", "starting_structure": "a measured one from the Crystallography Open Database"}, "values": {"formation_energy_with_its_atom_put_in_its_element_eV": 1.36, "the_same_with_no_atom_moved_eV": 1.42, "element_as": "ferromagnetic fcc Co (space group Fm-3m, lower in r²SCAN than its usual form)", "change_of_net_moment_muB": 1.9}, "ground_state": {"method": "r²SCAN", "program": "dft", "energy_above_hull_meV_per_atom": 0, "magnetic_order": "antiferromagnetic"}, "notes_on_the_results": {"notes": ["Relaxing moves the nearest atoms: 8 Sc by 0.02 Å inwards; 6 Co by 0.04 Å outwards on average.", "A learned potential (PET-OMat) gave DFT its first guess, and found no other low minimum by pushing the atoms around this vacancy.", "The remaining notes are on the crystal's structure and ground state.", "In its magnetic order, a distortion strains the crystal by up to 1.5%, which is averaged out in the structure that is given."]}, "run_times": {"this_property": ["The learned potential PET-OMat, relaxations of a supercell with a vacancy (47 atoms, 1 defect position): 24 s on 16 vCPUs (AMD EPYC).", "r²SCAN relaxation in a fixed cell, 2 runs (24 k-points, spin-polarised): 4 s (47 atoms, 3 steps) and 4 s (48 atoms, 4 steps) on one H100 GPU.", "r²SCAN single point, 3 runs (spin-polarised): from 7 s (4 atoms, 288 k-points) to 2.6 min (47 atoms, 24 k-points) on 4 vCPUs (Intel Xeon 6975P-C), summing to 3.4 min.", "r²SCAN single point (47 atoms, 6×6×6 k-mesh, spin-polarised): 10 s on one H100 GPU.", "Together these used 20 vCPU-minutes and 18 s of an H100.", "Its runs, timed or not, include those on the perfect crystal, but not any shared ones behind its element's energy."]}}